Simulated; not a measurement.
{"formula": "SrCaMg2F8", "space_group": "I-4", "property": "orbital make-up of the electronic states", "method": {"name": "r²SCAN, with Löwdin's projections of the states", "program": "our DFT code", "known_error": "In our tests on 61 crystals, our DFT code and VASP agreed within 0.05 eV on a centre and 1 point on a share nine times in ten, but another choice of orbitals often changes a share by 10 to 60% of itself, and typically moves a centre by 0.1 eV, or by 0.3 for an early metal's d and 0.7 for a metal's p."}, "notes": ["Our DFT code projects the states on free atoms' orbitals, made orthogonal by Löwdin's method, and our own script averages over energy, so counts and shares are approximate.", "A shell's centre is the mean energy of the middle 80% of its filled states, over all its element's atoms, and its marks are the means around their 10% and 90% points. Its count includes its share of the bonds, so a formally empty shell has one too.", "What a shell has below the lowest energy that is counted, as in the 2s bands of N, O and F, is left out, so its count can be short.", "Energies are from the valence-band top, and states are counted down to −12 eV. A shell may have gaps between its marks, so its centre is a mean and needn't be a level. Weight in a distant band can pull a mark far out, and the centre too.", "The shares of the highest filled and the lowest empty state are means over any states that are degenerate with them. Those within 0.3 eV can differ, since a flatter band nearby can outweigh that state.", "The empty d shells of Sr and Ca are projected on for the shares, and not for the counts.", "The d shells of Sr and Ca are wide enough to take in part of the neighbours' states, so their weight in the filled states can be too high.", "The remaining notes are on the crystal's structure and ground state.", "The gap of a halide in r²SCAN is typically 25 to 35% too narrow, by our tests."], "caution": "Some of these results are doubtful; see the notes after them.", "structure": {"cell": {"a": 5.33, "c": 11.206}, "sites": [["Sr", "2a", 0, 0, 0], ["Ca", "2c", 0, 0.5, 0.25], ["Mg", "2b", 0, 0, 0.5], ["Mg", "2d", 0, 0.5, 0.75], ["F", "8g", 0.165, 0.252, 0.4089], ["F", "8g", 0.1827, 0.749, 0.8346]], "relaxed_in": "r²SCAN", "starting_structure": "a calculated one from the Alexandria database"}, "values": {"filled_shells": {"F 2p": {"electrons_per_atom": 5.8, "centre_eV": -1.08, "lower_mark_eV": -2.1, "upper_mark_eV": -0.2}}, "shares_within_0.3_eV_of_the_valence_band_top_percent": {"F 2p": 99, "the rest": 1}, "shares_within_0.3_eV_of_the_conduction_band_bottom_percent": {"F 2p": 2, "Sr 4d": 1, "the rest": 97}, "shares_of_the_highest_filled_state_percent": {"F 2p": 100}, "shares_of_the_lowest_empty_state_percent": {"F 2p": 1, "the rest": 99}}, "ground_state": {"method": "r²SCAN", "program": "our DFT code", "energy_above_hull_meV_per_atom": 67, "magnetic_order": "none"}, "notes_on_the_results": {"notes": ["The rest of the states lies in shells that aren't named, such as most elements' outer s, or in no orbital, as between the atoms. At the conduction-band bottom it is so large that the named shells are a poor description. Most metals' empty p shells aren't projected on, so their neighbours' counts and shares take in part of that weight."]}, "run_times": {"this_property": ["Our DFT code, r²SCAN single point with density of states, 2 runs (12 atoms, 5×5×5 k-mesh, 12×12×12 k-mesh for the density of states): 20 s each on 16 vCPUs (AMD EPYC).", "Of these, the runs added for the analysis of the shells (methods run: r²SCAN) used 5.3 vCPU-minutes.", "Of these, the runs added for the analysis of the band edges (methods run: r²SCAN) used 5.3 vCPU-minutes.", "A calculation may also rest on runs that weren't added for it."]}}